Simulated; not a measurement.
{"formula": "C13H10Br2FNO", "space_group": "P-1", "property": "refractive index and optical absorption", "method": {"name": "r²SCAN+rVV10 by independent particles, moved to HSE06's gap, without excitons, local fields, phonons or spin–orbit coupling", "program": "dft", "known_error": "In our tests on three crystals of molecules or rare-gas atoms the refractive index was 6 to 9% too high, partly because their relaxed cells are denser than the measured ones."}, "notes": ["Local fields, which are strong in a molecule or a molecular ion, would lower the index most along its bonds, and can halve the birefringence, though they hardly changed a carbonate's.", "The onsets rest on HSE06's gap, which is too narrow in such crystals, and leave out excitons, which lower a real edge and so take back much of that error, or reverse it. In our two tests, that gap lay 0.3 and 0.4 eV above the measured edge of absorption.", "Coordinates of k are in the reciprocal axes of the conventional cell.", "The remaining notes are on the crystal's structure and ground state.", "In a crystal of molecules, the gap in r²SCAN+rVV10 was typically 35 to 45% narrower than by G₀W₀ in our tests."], "caution": "Some of these results are doubtful; see the notes after them.", "structure": {"cell": {"a": 7.81, "b": 8.186, "c": 11.647, "alpha": 84.84, "beta": 84.41, "gamma": 62.5}, "sites": [["C", "2i", 0.0131, 0.2121, 0.1118], ["C", "2i", 0.0654, 0.8642, 0.1908], ["C", "2i", 0.1008, 0.3549, 0.3671], ["C", "2i", 0.12, 0.9955, 0.8238], ["C", "2i", 0.1067, 0.1967, 0.4245], ["C", "2i", 0.1021, 0.6753, 0.2323], ["C", "2i", 0.1464, 0.8202, 0.8623], ["C", "2i", 0.1951, 0.0685, 0.1263], ["C", "2i", 0.2111, 0.4348, 0.4016], ["C", "2i", 0.2114, 0.602, 0.3421], ["C", "2i", 0.223, 0.1215, 0.5169], ["C", "2i", 0.3247, 0.3557, 0.4965], ["C", "2i", 0.3313, 0.1983, 0.5551], ["H", "2i", -0.0032, 0.3465, 0.0804], ["H", "2i", 0.0343, 0.3322, 0.762], ["H", "2i", 0.0074, 0.4156, 0.296], ["H", "2i", 0.0214, 0.1334, 0.4003], ["H", "2i", 0.2406, 0.027, 0.8062], ["H", "2i", 0.2904, 0.7082, 0.8728], ["H", "2i", 0.3281, 0.079, 0.1065], ["H", "2i", 0.3583, 0.8001, 0.1731], ["H", "2i", 0.4096, 0.417, 0.524], ["H", "2i", 0.4184, 0.1366, 0.6288], ["O", "2i", 0.2953, 0.6803, 0.3764], ["N", "2i", 0.2156, 0.9022, 0.1658], ["Br", "2i", 0.2591, 0.501, 0.1094], ["Br", "2i", 0.3315, 0.3053, 0.8641], ["F", "2i", 0.2304, 0.9673, 0.5724]], "relaxed_in": "r²SCAN+rVV10", "starting_structure": "a measured one from the Crystallography Open Database"}, "values": {"refractive_index_at_long_wavelengths": 1.83, "electronic_permittivity": 3.34, "refractive_index_at_589_nm": 1.91, "refractive_index_at_589_nm_by_polarisation": {"at 37° from a": 1.78, "at 20° from c": 1.89, "at 7° from b": 2.04}, "birefringence_at_long_wavelengths": 0.217, "birefringence_at_589_nm": 0.255, "abbe_number": 12, "onset_of_direct_absorption_at_1_per_μm_eV": 3.32, "onset_above_band_gap_eV": 0.07, "onset_of_direct_absorption_at_10_per_μm_eV": 3.4, "direct_absorption_at_589_nm_per_μm": 0, "efficiency_of_an_ideal_solar_cell_0.5_μm_thick_by_direct_absorption_percent": 2.1}, "ground_state": {"method": "r²SCAN+rVV10", "program": "dft", "energy_above_hull_meV_per_atom": 250, "magnetic_order": "none"}, "notes_on_the_results": {"notes": ["Every transition is moved up by 0.82 eV, which makes the least direct gap 3.28 eV, as in HSE06. The band gap in HSE06 is 3.24 eV, and without phonons nothing is absorbed between the two.", "The transition across r²SCAN+rVV10's least direct gap, at the zone-boundary point k = (0.5, 0, 0), is forbidden or nearly so: its Kane energy 2|p|²/m is under 0.01 eV. The first transition at that point whose mean Kane energy is 1 eV or more lies 1.53 eV higher.", "Some polarisation reaches 1 per μm at 3.30 eV, and at 3.44 eV all of them do, a spread of 0.14 eV. The first polarisation lies at 45° from b and the last at 39° from a, 77° apart.", "Up to 10 eV, the mean ε₂, smoothed by 0.1 eV, has 6 peaks, of which the lowest in energy and the most prominent are 2.5 at 3.5 eV, 2.6 at 4.7 eV, 3.7 at 6.0 eV and 2.3 at 7.3 eV.", "Spin–orbit coupling, which is left out, narrows the band gap by 0.06 eV, and may move the onsets by as much."]}, "run_times": {"this_property": ["HSE06 single point with band energies (56 atoms, 18 k-points, bands at 6 k-points): 44 s on 32 vCPUs (Intel Xeon).", "r²SCAN+rVV10 single point with independent-particle optics (56 atoms, 32 k-points, 16-point k-mesh for the optics, 243 bands, k·p interpolation between the k-points): 76 s on 16 vCPUs (Intel Xeon).", "r²SCAN+rVV10 single point with independent-particle optics (56 atoms, 32 k-points, 1 k-point for the optics, 76 empty bands): 48 s on 16 vCPUs (Intel Xeon).", "Together these used 57 vCPU-minutes."]}}